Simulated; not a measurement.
{"formula": "GeSi", "space_group": "F-43m", "property": "point defect", "of": {"defect": "Zn on Ge's site"}, "method": {"name": "HSE06 supercell at one k-point, with the atoms relaxed from where r²SCAN left them after a search in PBEsol, and corrected for its size, with r²SCAN's changes of energy in a larger supercell of 128 atoms", "program": "VASP 6.6.1, with our DFT code for the band gap and the permittivities, our DFT code for the step to the valence-band top, and pydefect 0.10.1 for the correction", "known_error": "This sort of defect wasn't checked systematically, but donors' levels deeper than 0.1 eV were 0.3 eV from measured ones on average, and anion vacancies' 0.5 eV; those tests had no larger supercell and no relaxation in the hybrid. This method failed a later check on impurities of many sorts, though it would have passed without the cases in Ge. It missed 11 of 52 measured levels, and we allowed at most a fifth. With each missed one put at a band edge, it was off by 17% of the gap on average, and a guess of mid-gap by 24%. That leaves out 54 more, which it hadn't settled or hadn't been run for. Of the 33 in hosts other than Ge it missed 2, and was off by 9%, against that guess's 24%. Any check of this hybrid's levels against measurement, here or in the notes, used r²SCAN's step from the supercell's highest filled level to the valence-band top. None was repeated with the hybrid's own step, which is used here. That step is calculated in our DFT code, and is taken to be the same in VASP."}, "notes": ["Charges from 0 to −2 were calculated, in a supercell of 54 atoms whose images lie 11.8 Å apart. There, at one mean-value k-point, away from Γ, VASP relaxed eight defect structures with PBEsol, and then, with r²SCAN, the best at each charge that the defect held. A relaxation stops, often at its first step in the second functional, once it is predicted to gain under 4 meV more in the first or 8 meV in the second, and that gain is counted. One that runs out of steps may have up to 50 meV left. The size correction (after Kumagai and Oba) uses a static permittivity of 13.0.", "Only the nearest neighbours are listed, so longer bonds may be left out."], "caution": "Some of these results are doubtful; see the notes after them.", "values": {"host_band_gap_eV": 1.1, "stable_charges": [0, -1, -2], "further_charges_may_be_stable": true, "transition_levels": [{"charges": "0/-1", "above_valence_band_eV": null, "below_conduction_band_eV": null}, {"charges": "-1/-2", "above_valence_band_eV": null, "below_conduction_band_eV": null}]}, "structure": {"cell": {"a": 5.545}, "sites": [["Ge", "4a", 0, 0, 0], ["Si", "4c", 0.25, 0.25, 0.25]], "relaxed_in": "r²SCAN", "starting_structure": "a calculated one from the Materials Project"}, "ground_state": {"method": "r²SCAN", "program": "our DFT code", "energy_above_hull_meV_per_atom": 13, "magnetic_order": "none"}, "notes_on_the_results": {"notes": ["VASP then relaxed the perfect cell and three of the defect's structures in HSE06, on the same lattice. The perfect cell's atoms hardly moved. The valence-band top is the perfect cell's highest level, moved by HSE06's own step from its k-point to the true top, and the gap of 1.1 eV is HSE06's by our DFT code. The step from the perfect cell's highest filled level to the valence-band top is 0.26 eV, by two HSE06 runs in our DFT code on r²SCAN's structures: the perfect supercell at its one k-point, and the crystal's own cell on a k-mesh. Having only one k-point shifts that level, usually downwards through the exact exchange, and counting the step from it cancels that error.", "A carrier is widely spread in the hybrid. In so small a cell its exchange with itself and the size correction then make its level too deep, so that isn't settled. In our tests such acceptors came out 0.15 to 0.35 eV deeper than measured.", "With r²SCAN, VASP also relaxed the states that are stable or nearly so in a larger supercell, of 128 atoms whose images lie 15.7 Å apart, and corrected them likewise. That changed their energies by +0.16 eV at 0, +0.10 eV at −1 and 0.00 eV at −2. HSE06 wasn't run in that cell, and its energies at those charges are given the same changes.", "As the Fermi level rises through the gap, the defect's charge goes from 0 to −1, then −2. (0/−1) isn't settled, and came out 0.29 eV above the valence-band top and 0.81 eV below the conduction-band bottom. (−1/−2) isn't settled, and came out 0.59 eV above the valence-band top and 0.51 eV below the conduction-band bottom. No positive state was found to be stable in the gap.", "Counting from the valence-band top, the study from r²SCAN's energies, in the same gap, has (0/−1) at 0.22 eV; (−1/−2) at 0.46 eV.", "At a charge of −2, it has 4 Si at 2.33 Å, where Ge had 4 Si at 2.40 Å. At a charge of −1, with one unpaired electron and 58% of the atoms' spin on two Si, one Zn and two Ge, it has 4 Si at 2.33 to 2.39 Å, where Ge had 4 Si at 2.40 Å. At a charge of 0, it has 4 Si at 2.32 to 2.45 Å, where Ge had 4 Si at 2.40 Å.", "The defect's own relaxation in HSE06 gained 0.05 eV at 0, 0.02 eV at −1 and 0.02 eV at −2. At a charge of 0 a carrier has a wide orbital, which in so small a cell gains up to 0.11 eV too much by exchange with itself, so it may be bound that much less.", "The following capture's numbers are only for information, and aren't settled, since its level isn't. At a charge of −2 the defect can capture a hole from the valence-band top, which frees 0.59 eV. The atoms then move, by 1.2 amu^½ Å in mass-weighted distance, and give 0.11 eV to phonons, so the emission peaks at 0.48 eV. By the forces that set off that motion, the phonons' mean energy is 38 meV, and so the Huang–Rhys factor is 2.9. That makes the band 0.15 eV wide at half its height in the cold, and 0.19 eV at 300 K. The two states' parabolas cross 0.52 eV up, which is the classical barrier to capture without light. Any error in HSE06's gap passes into these energies.", "No run was made at a positive charge, since the search stops where PBEsol shows no level of the defect's own for more holes, so such a state isn't ruled out.", "Another form of this crystal is 5 meV per atom lower, so this one may be unstable to a distortion that this supercell can't hold.", "The functionals r²SCAN, HSE06 and DD-RSH-CAM agree that this defect can turn negative (an acceptor level), and that it is stable at a charge of 0, −1 and −2. A level counts here however deep it is, and needn't dope the crystal. Further charges may be stable in each. No level has a value in two of them. These results aren't independent: each hybrid starts from r²SCAN's structures and spins and tries no other charge, and r²SCAN takes HSE06's band edges.", "The remaining notes are on the crystal's structure and ground state.", "At its size, the gap in r²SCAN is typically 20 to 40% too narrow, by our tests, and can be under half the real one."]}, "run_times": {"this_property": ["Our DFT code, r²SCAN single point (2 atoms, 6×6×6 k-mesh): 2 s on 4 vCPUs (AMD EPYC 9R05).", "Our DFT code, HSE06 single point with band energies (2 atoms, 7×7×7 k-mesh, bands at 3 k-points): 6 s on 16 vCPUs (AMD EPYC).", "Our DFT code, r²SCAN single point with band energies (2 atoms, 432 k-points, bands at 4 k-points): 3 s on 4 vCPUs (Intel Xeon 6975P-C).", "Our DFT code, r²SCAN DFPT Γ-point phonons, permittivity and Born charges with their ground state (2 atoms, 7×7×7 k-mesh, 10×10×10 k-mesh for the density and further k-points of its own for the field's response): 12 s on 4 vCPUs (Intel Xeon 6975P-C).", "pydefect, finite-size charge corrections, 13 runs: 1 to 3 s each on 4 vCPUs (AMD EPYC), summing to 25 s.", "Our DFT code, HSE06 single point of the perfect supercell for the step to the valence-band top (54 atoms, 1 k-point): 18 s on 16 vCPUs (Intel Xeon).", "Our DFT code, HSE06 single point with band edges for the step to the valence-band top (2 atoms, 576 k-points): 9 s on 16 vCPUs (Intel Xeon).", "Its runs, timed or not, include those on the perfect crystal, and the semilocal search for the defect's structures."]}}